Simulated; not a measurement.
{"material": "amorphous SiO₂/largely crystalline HfO₂ with an oxide layer of 75% Ba and 25% Sc", "family": "dipole layers between amorphous silica and largely crystalline hafnia", "design": {"dopant": "Ba", "codopant": "Sc", "share": 25}, "added_cations_1e14_per_cm2": {"Ba": 5.44, "Sc": 1.81}, "method": "Learned potentials made this structure. NEP89 quenched the two films, and PET-MAD relaxed them, and then, with every mass set to 25 u, melted the middle of the stack at 5000 K, held it at 3200 K for 4.5 ps, cooled it to 1400 K in 9 ps and then to 100 K, and relaxed it. r²SCAN at 500 eV (PAW, Γ point, dipole correction) then relaxed it for up to 12 steps, towards 0.12 eV/Å. Atoms tagged 0 stayed where the potentials put them, and those tagged 2 moved as one body. The undoped stacks' and crystalline oxides' values were calculated beforehand in the DFT code, with the same PAW files. A threshold shift is the vacuum step of a blank, which is the same stack with a layer of HfO₂, less this stack's.", "check_against_measurements": "This method missed its check: for six elements, differences between mean shifts were 0.32 V off, where 0.25 was allowed and predicting no change gives 0.44. That supports a large change's direction, and not its size. The other quantities are unchecked. No measured shift was compared for Ba. Measured with Sc alone, in other stacks: −0.05 V for a whole film of its oxide, with fixed charge taken out (Adachi et al., ECS Transactions 11(4), 157, 2007).", "limits": "There is no silicon channel, gate metal or fixed charge, and the layer was put at the interface by hand. The potentials have no explicit long-range electrostatics. PET-MAD's energies favour large dipoles more than r²SCAN's do, so it probably exaggerates differences between layers. The slab's free faces can set its gap. The melt's height is fixed by an assumed volume for each oxide, which the added thickness mostly repeats.", "note": "This is one small glass. Its step scatters from glass to glass by 0.6 to 1.2 V, depending on the layer, so only the mean of many is a prediction. A state's shares are as the DFT code divides it among the atoms, and another division would give other shares.", "zero_of_the_shifts": "The blank only adds HfO₂ to HfO₂, which should shift nothing, yet its vacuum step lies 0.26 ± 0.05 V from that of the stack with no layer, for an unknown cause. So the zero of these shifts is unsure by about that much, and those from the blank were mostly more negative than the measured ones.", "threshold_shift_of_all_cells_V": {"mean": -1.13, "standard_error": 0.088, "cells": 126, "mean_from_the_stack_with_no_layer": -0.873}, "r2SCAN": {"vacuum_step_hafnia_less_silica_eV": -0.346, "slab_gap_eV": 3.782, "highest_filled_state_shares": {"Si": 0.0, "O": 0.95, "Hf": 0.04, "Ba": 0.0, "Sc": 0.0}, "lowest_empty_state_shares": {"Si": 0.09, "O": 0.56, "Hf": 0.16, "Ba": 0.16, "Sc": 0.02}, "threshold_shift_V": -1.28, "largest_force_left_eV_per_angstrom": 0.065, "dopants": {"Ba": {"effective_coordination_number": 5.6, "oxygen_bond_angstrom": 2.668, "share_of_its_oxygens_on_Si": 0.68, "share_of_its_oxygens_on_Hf": 0.55}, "Sc": {"effective_coordination_number": 4.37, "oxygen_bond_angstrom": 2.009, "share_of_its_oxygens_on_Si": 0.8, "share_of_its_oxygens_on_Hf": 0.3}}, "Si_O_Si_bridges": 39, "oxygens_on_one_Si": 18, "O_O_bonds": 0}, "structure_from_the_learned_potentials": {"cell_angstrom": [10.5, 10.5, 29.0], "elements": "Si Si O O Si O O Si O Si Si Si O O O O Si Si O O O O Si O O O O O Si O Si O O O O O Si O Si O Si O O O O O O O O O Si O Si Si Si Si O Si O O O O O Si Si O O O O O O Si O O O O O O Hf O O O O O Hf O O Hf O Hf O O Hf O O O Hf Hf O Hf Hf O O Hf O O O O Hf Hf O Hf Hf Hf O O O O Hf O O O O O O O Hf O Hf Hf O O Hf O O O O Hf Hf Hf O Hf O O Ba O O O O Ba Ba O Sc O Ba O Sc Ba O O Ba", "tags": "10011110111001011101001010100101101010011100011111101000111000010011101011221221211222222111112112122221121222212121111222111111212221212121112211111111111111111", "positions_angstrom": [[5.489, 0.354, 15.567], [10.06, 7.42, 6.116], [2.42, 7.739, 7.254], [3.54, 8.066, 9.6], [8.715, 1.06, 11.657], [0.585, 3.491, 9.248], [6.423, 5.275, 10.281], [6.4, 3.985, 6.662], [5.7, 5.565, 12.856], [3.162, 2.685, 10.923], [8.392, 8.013, 17.702], [7.18, 6.887, 5.81], [9.618, 8.591, 7.168], [4.326, 2.167, 11.941], [2.889, 2.609, 8.179], [0.967, 9.739, 10.067], [10.039, 3.464, 10.502], [7.684, 4.816, 9.343], [6.654, 5.325, 5.72], [10.327, 4.956, 11.218], [2.307, 5.9, 5.459], [6.117, 7.909, 5.079], [4.049, 1.088, 13.159], [0.992, 3.598, 6.653], [3.874, 3.904, 9.932], [8.722, 7.001, 5.25], [10.283, 7.563, 10.864], [6.251, 1.048, 8.226], [8.091, 9.01, 7.533], [2.757, 1.56, 14.035], [3.432, 8.661, 8.105], [2.466, 1.354, 10.242], [3.918, 10.09, 12.632], [0.709, 1.144, 8.1], [8.491, 3.629, 10.067], [4.889, 4.062, 7.232], [9.35, 6.256, 10.918], [2.571, 5.163, 7.933], [4.986, 8.916, 5.704], [0.609, 9.064, 12.771], [1.75, 0.33, 9.154], [9.186, 9.992, 11.425], [0.806, 8.001, 5.212], [0.138, 6.085, 6.877], [6.625, 2.439, 6.081], [9.802, 7.98, 16.86], [7.571, 1.224, 10.519], [6.221, 7.758, 11.458], [5.454, 10.192, 10.239], [8.707, 6.094, 9.434], [6.576, 6.239, 11.623], [2.778, 10.134, 8.097], [0.062, 9.158, 11.297], [1.266, 2.675, 7.987], [3.678, 4.028, 8.299], [6.469, 0.862, 6.602], [4.627, 7.054, 14.941], [4.336, 6.239, 13.547], [5.316, 1.246, 14.188], [7.447, 4.266, 7.862], [7.717, 10.283, 6.545], [4.834, 8.659, 7.31], [3.55, 8.438, 5.018], [6.758, 0.222, 9.538], [1.484, 5.181, 6.707], [7.299, 7.582, 7.295], [2.103, 3.529, 11.796], [7.793, 9.537, 9.022], [4.122, 10.013, 15.893], [5.354, 0.035, 5.677], [7.258, 7.484, 16.641], [2.321, 7.546, 5.64], [8.269, 6.918, 18.916], [5.279, 0.94, 19.771], [3.959, 4.274, 23.931], [6.404, 7.768, 23.979], [8.213, 4.327, 20.286], [6.724, 6.016, 22.167], [7.841, 0.768, 22.447], [5.256, 4.455, 19.635], [4.003, 6.013, 21.971], [0.147, 2.749, 17.798], [0.214, 7.608, 19.73], [9.258, 9.516, 21.97], [7.842, 4.267, 22.453], [9.212, 7.768, 23.928], [3.958, 0.769, 23.922], [2.593, 7.765, 22.449], [6.399, 0.763, 23.972], [9.632, 5.772, 19.902], [5.343, 7.712, 20.209], [2.81, 7.984, 20.299], [10.314, 4.003, 16.274], [5.373, 9.453, 18.157], [9.206, 0.77, 23.923], [7.993, 2.295, 18.258], [3.535, 5.491, 16.296], [0.006, 6.016, 23.556], [0.225, 4.032, 20.102], [2.593, 4.267, 22.453], [5.258, 9.514, 23.55], [6.723, 2.518, 22.165], [1.478, 9.516, 22.169], [4.338, 2.751, 19.941], [0.026, 0.724, 19.686], [6.403, 4.263, 23.982], [4.716, 6.669, 17.67], [9.252, 2.521, 21.971], [5.255, 6.014, 23.558], [2.589, 0.768, 22.451], [4.002, 2.524, 21.972], [4.153, 6.198, 19.779], [7.844, 7.766, 22.452], [1.646, 4.047, 18.688], [1.474, 6.015, 22.162], [8.125, 9.555, 18.101], [0.009, 5.446, 17.921], [5.055, 4.354, 16.003], [9.329, 2.36, 19.747], [9.21, 4.274, 23.928], [4.006, 9.514, 21.966], [1.472, 2.516, 22.161], [2.682, 0.29, 20.303], [2.548, 5.862, 18.396], [2.851, 4.269, 20.401], [8.517, 4.405, 15.799], [0.996, 9.583, 19.951], [0.292, 3.184, 14.543], [0.005, 9.515, 23.558], [1.038, 7.339, 17.705], [1.154, 7.764, 23.978], [1.149, 0.768, 23.98], [5.255, 2.516, 23.558], [2.022, 7.015, 16.042], [1.153, 4.264, 23.979], [7.922, 0.924, 20.37], [3.962, 7.767, 23.921], [4.34, 9.43, 19.918], [0.004, 2.517, 23.555], [5.43, 8.231, 16.575], [6.075, 1.299, 16.716], [6.948, 0.616, 18.551], [6.729, 9.515, 22.159], [9.252, 6.018, 21.97], [8.728, 9.406, 14.308], [10.004, 2.07, 11.306], [1.661, 9.252, 18.079], [8.251, 1.209, 13.163], [8.183, 6.185, 12.047], [6.935, 4.806, 17.729], [2.216, 6.063, 10.636], [6.482, 9.6, 15.281], [2.045, 3.422, 13.871], [3.647, 7.21, 12.45], [2.438, 8.798, 14.336], [2.008, 4.125, 16.394], [4.581, 8.809, 11.215], [2.089, 1.045, 16.861], [3.258, 5.123, 14.033], [3.077, 2.608, 18.458], [6.896, 3.376, 14.257]]}, "structure_after_r2SCAN": {"cell_angstrom": [10.5, 10.5, 29.0], "elements": "Si Si O O Si O O Si O Si Si Si O O O O Si Si O O O O Si O O O O O Si O Si O O O O O Si O Si O Si O O O O O O O O O Si O Si Si Si Si O Si O O O O O Si Si O O O O O O Si O O O O O O Hf O O O O O Hf O O Hf O Hf O O Hf O O O Hf Hf O Hf Hf O O Hf O O O O Hf Hf O Hf Hf Hf O O O O Hf O O O O O O O Hf O Hf Hf O O Hf O O O O Hf Hf Hf O Hf O O Ba O O O O Ba Ba O Sc O Ba O Sc Ba O O Ba", "tags": "10011110111001011101001010100101101010011100011111101000111000010011101011221221211222222111112112122221121222212121111222111111212221212121112211111111111111111", "positions_angstrom": [[5.776, 0.311, 15.451], [10.06, 7.42, 6.116], [2.42, 7.739, 7.254], [3.555, 8.04, 9.585], [8.804, 0.947, 11.672], [0.601, 3.484, 9.248], [6.513, 5.293, 10.247], [6.4, 3.985, 6.662], [5.891, 5.581, 12.806], [3.232, 2.663, 10.932], [8.787, 7.994, 17.573], [7.18, 6.887, 5.81], [9.618, 8.591, 7.168], [4.429, 2.121, 11.891], [2.889, 2.609, 8.179], [1.029, 9.722, 10.034], [10.072, 3.411, 10.51], [7.756, 4.786, 9.331], [6.654, 5.325, 5.72], [10.377, 4.891, 11.231], [2.307, 5.9, 5.459], [6.117, 7.909, 5.079], [4.219, 1.059, 13.133], [0.992, 3.598, 6.653], [3.922, 3.885, 9.916], [8.722, 7.001, 5.25], [10.425, 7.502, 10.782], [6.251, 1.048, 8.226], [8.091, 9.01, 7.533], [2.936, 1.488, 14.036], [3.432, 8.661, 8.105], [2.493, 1.358, 10.24], [4.082, 10.052, 12.635], [0.709, 1.144, 8.1], [8.524, 3.578, 10.063], [4.889, 4.062, 7.232], [9.468, 6.22, 10.86], [2.571, 5.163, 7.933], [4.986, 8.916, 5.704], [0.808, 8.939, 12.702], [1.772, 0.347, 9.151], [9.3, 9.892, 11.418], [0.806, 8.001, 5.212], [0.138, 6.085, 6.877], [6.625, 2.439, 6.081], [10.199, 7.92, 16.729], [7.619, 1.133, 10.569], [6.319, 7.777, 11.336], [5.427, 10.21, 10.187], [8.829, 6.022, 9.381], [6.703, 6.278, 11.564], [2.778, 10.134, 8.097], [0.187, 9.084, 11.262], [1.266, 2.675, 7.987], [3.678, 4.028, 8.299], [6.469, 0.862, 6.602], [4.891, 7.035, 14.883], [4.541, 6.237, 13.503], [5.51, 1.247, 14.117], [7.447, 4.266, 7.862], [7.717, 10.283, 6.545], [4.834, 8.659, 7.31], [3.55, 8.438, 5.018], [6.764, 0.214, 9.544], [1.484, 5.181, 6.707], [7.299, 7.582, 7.295], [2.218, 3.514, 11.836], [7.788, 9.528, 9.016], [4.42, 10.001, 15.896], [5.354, 0.035, 5.677], [7.634, 7.52, 16.498], [2.321, 7.546, 5.64], [8.683, 6.912, 18.794], [5.696, 0.903, 19.639], [4.418, 4.208, 23.826], [6.864, 7.702, 23.874], [8.622, 4.272, 20.166], [7.184, 5.95, 22.061], [8.3, 0.702, 22.341], [5.652, 4.393, 19.53], [4.463, 5.947, 21.865], [0.505, 2.695, 17.761], [0.625, 7.538, 19.658], [9.717, 9.45, 21.864], [8.301, 4.201, 22.347], [9.671, 7.702, 23.822], [4.417, 0.703, 23.816], [3.052, 7.699, 22.343], [6.859, 0.697, 23.866], [10.025, 5.715, 19.804], [5.766, 7.645, 20.09], [3.242, 7.912, 20.188], [10.602, 3.937, 16.229], [5.842, 9.39, 18.066], [9.665, 0.704, 23.818], [8.399, 2.271, 18.134], [3.873, 5.443, 16.22], [0.465, 5.95, 23.45], [0.644, 4.001, 20.036], [3.052, 4.201, 22.348], [5.717, 9.448, 23.445], [7.182, 2.452, 22.059], [1.937, 9.45, 22.063], [4.734, 2.697, 19.822], [0.478, 0.67, 19.577], [6.863, 4.197, 23.877], [5.088, 6.633, 17.577], [9.711, 2.455, 21.865], [5.714, 5.948, 23.453], [3.049, 0.702, 22.346], [4.462, 2.458, 21.867], [4.554, 6.153, 19.679], [8.304, 7.7, 22.347], [2.03, 3.988, 18.605], [1.933, 5.949, 22.056], [8.582, 9.558, 17.92], [0.382, 5.385, 17.837], [5.393, 4.31, 15.929], [9.747, 2.303, 19.635], [9.669, 4.208, 23.823], [4.465, 9.448, 21.861], [1.932, 2.45, 22.056], [3.118, 0.215, 20.189], [2.93, 5.786, 18.276], [3.261, 4.207, 20.292], [8.844, 4.449, 15.723], [1.405, 9.51, 19.89], [0.502, 3.102, 14.497], [0.464, 9.449, 23.452], [1.409, 7.268, 17.628], [1.614, 7.698, 23.873], [1.608, 0.702, 23.875], [5.714, 2.45, 23.452], [2.349, 6.946, 15.946], [1.612, 4.198, 23.873], [8.362, 0.855, 20.238], [4.421, 7.701, 23.815], [4.789, 9.381, 19.822], [0.463, 2.451, 23.45], [5.767, 8.206, 16.477], [6.514, 1.212, 16.55], [7.369, 0.586, 18.424], [7.188, 9.449, 22.053], [9.711, 5.952, 21.865], [8.965, 9.196, 14.306], [10.051, 2.0, 11.275], [2.048, 9.16, 18.008], [8.413, 1.083, 13.193], [8.304, 6.247, 11.985], [7.299, 4.823, 17.662], [2.314, 6.008, 10.751], [6.678, 9.518, 15.048], [2.286, 3.383, 13.951], [3.804, 7.21, 12.445], [2.625, 8.83, 14.355], [2.304, 4.061, 16.238], [4.642, 8.783, 11.178], [2.342, 0.956, 16.887], [3.513, 5.09, 13.984], [3.463, 2.567, 18.337], [7.196, 3.32, 14.23]]}, "run_times": ["melt and quench of 2 cells with the learned potential PET-MAD, 64 runs (161 atoms): 2,143 to 4,355 s each on 4 vCPUs (AMD EPYC, Intel Xeon).", "r²SCAN relaxation, 127 runs (161 atoms): 105 to 1,159 s each on 16 vCPUs (AMD EPYC, Intel Xeon).", "HSE06 single point, 4 runs (161 atoms): 403 to 1,160 s each on 16 vCPUs (AMD EPYC, Intel Xeon)."]}